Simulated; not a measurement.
{"formula": "Ba2CaCuCr2F14", "space_group": "C2/c", "property": "relaxed structure and formation energy", "method": {"name": "r²SCAN+U (U = 1 eV on Cr)", "program": "dft", "known_error": "On oxides and halides with a U in our tests, it missed measured formation enthalpies by 0.03 eV per atom and volumes by 1% on average. Its competing phases and elements may have used any of our builds. Put on one zero, their energies agreed within 0.13 meV per atom in nine of ten, but about one magnetic run in fifty ended in another state."}, "notes": ["The hull is built from a list of measured and predicted phases of these elements, in the same method. Most of those were relaxed by a learned potential and then loosely by DFT, which in a few left the potential's cell as it was.", "The energies of the metals with a U, and of O₂, F₂ and Cl₂, each have a shift that is fitted to measured formation enthalpies.", "In our tests on fluorides of Cr and Co, the method favoured the metal's higher valence by about 0.2 eV per metal atom, which bears on the energy above the hull.", "A label such as F1 counts that element's sites, in the structure's order.", "Our list of phases has no other structure of this formula, so none was compared.", "r²SCAN+U can choose the wrong magnetic order, or give one to a crystal that really has none."], "caution": "Some of these results are doubtful; see the notes after them.", "values": {"formation_energy_eV_per_atom": -3.456, "energy_above_hull_meV_per_atom": 0, "band_gap_eV": 1.67, "gap_is_direct": true, "least_direct_gap_eV": 1.67, "density_g_per_cm3": 4.6, "volume_Å3_per_atom": 13.52, "magnetic_order": "ferrimagnetic", "kind_of_order_is_decided_in_this_method": false, "net_moment_μB_per_formula_unit": 5.0, "dimensions_of_bonding": 3, "is_polar": false, "nearest_neighbours_Å": {"Cu–F": 1.87, "Cr–F": 1.89, "Ca–F": 2.26, "Ba–F": 2.66}, "neighbours": {"Ba": "11 F at 2.66 to 3.19 Å [1 more F at 3.39 Å]", "Ca": "8 F (2 at 2.26, 4 at 2.33 and 2 at 2.53 Å)", "Cu": "6 F (2 at 1.87, 2 at 1.97 and 2 at 2.35 Å) [CuF₆ octahedron, uneven bonds, angles 83 to 97°]", "Cr": "6 F at 1.89 to 1.93 Å [CrF₆ octahedron, angles 86 to 97°]", "F1": "1 Cr at 1.90 Å, 1 Ca at 2.33 Å and 1 Ba at 2.66 Å", "F2": "1 Cu at 1.87 Å, 1 Ca at 2.26 Å and 1 Ba at 2.73 Å", "F3": "1 Cr at 1.92 Å, 1 Cu at 1.97 Å (Cr–F–Cu 133°) and 1 Ba at 2.87 Å", "F4": "1 Cr at 1.91 Å, 1 Ca at 2.33 Å and 2 Ba at 3.00 and 3.19 Å", "F5": "1 Cr at 1.92 Å, 1 Cu at 2.35 Å (Cr–F–Cu 122°) and 2 Ba at 2.77 and 2.83 Å", "F6": "1 Cr at 1.93 Å, 1 Ca at 2.53 Å and 2 Ba at 2.74 and 2.83 Å", "F7": "1 Cr at 1.89 Å and 2 Ba at 2.72 and 2.91 Å"}, "shortest_distances_of_other_pairs_Å": {"Ca–Cr": 3.4, "Ba–Cr": 3.56, "Cu–Cr": 3.58, "Ca–Cu": 3.7, "Ba–Cu": 3.89}, "lowest_mixture_of_other_formulas": [{"formula": "BaCrF5", "space_group": "P2_12_12_1", "share_of_atoms": 0.7, "formation_energy_eV_per_atom": -3.615, "structure_is_from": "the Materials Project"}, {"formula": "CaCuF4", "space_group": "I4/mcm", "share_of_atoms": 0.3, "formation_energy_eV_per_atom": -3.074, "structure_is_from": "the Materials Project"}], "energy_above_that_mixture_meV_per_atom": -3}, "measured": ["Measured at an unlisted temperature: a = 13.724 Å, b = 5.314 Å, c = 14.702 Å and β = 91.47° (Xu et al., Materials Research Bulletin, 1988; COD 1008380). The relaxed volume is 0.9% larger. In the measured cell, the relaxed fractional coordinates put every atom within 0.11 Å of its measured place.", "Measured: volume 13.40 Å³/atom (diffraction)."], "structure": {"cell": {"a": 13.793, "b": 5.328, "c": 14.72, "beta": 91.5}, "sites": [["Ba", "8f", 0.1898, 0.4345, 0.1207], ["Ca", "4e", 0, 0.9203, 0.25], ["Cu", "4a", 0, 0, 0], ["Cr", "8f", 0.121, 0.4784, 0.3757], ["F", "8f", 0.0088, 0.4303, 0.6555], ["F", "8f", 0.0541, 0.0619, 0.1155], ["F", "8f", 0.0855, 0.2912, 0.4815], ["F", "8f", 0.1224, 0.2016, 0.2932], ["F", "8f", 0.134, 0.2335, 0.9535], ["F", "8f", 0.1596, 0.3054, 0.778], ["F", "8f", 0.2475, 0.0842, 0.5938]], "relaxed_in": "r²SCAN+U (U = 1 eV on Cr)", "before_relaxation": {"source": "a measured one from the Crystallography Open Database", "space_group": "C2/c", "cell": {"a": 13.724, "b": 5.314, "c": 14.702, "beta": 91.47}, "sites": [["Ba", "8f", 0.192, 0.436, 0.118], ["Ca", "4e", 0, 0.936, 0.25], ["Cu", "4a", 0, 0, 0], ["Cr", "8f", 0.128, 0.48, 0.375], ["F", "8f", 0.004, 0.417, 0.652], ["F", "8f", 0.056, 0.049, 0.116], ["F", "8f", 0.087, 0.292, 0.479], ["F", "8f", 0.122, 0.2, 0.291], ["F", "8f", 0.131, 0.227, 0.953], ["F", "8f", 0.158, 0.302, 0.772], ["F", "8f", 0.243, 0.082, 0.591]]}}, "notes_on_the_results": {"notes": ["DFT reaches this structure both by itself and after a learned potential has taken the relaxation's first steps. No distortion of lower symmetry was looked for, except any that an order of spins or orbitals brings, so the crystal may be unstable against one.", "Through its 11 F, Ba shares a face with 1 Cr, edges with 3 Ba, 3 Ca, 1 Cu and 3 Cr, and corners with 2 Ba, 2 Cu and 1 Cr. Through its 8 F, Ca shares edges with 6 Ba and 2 Cr, and corners with 2 Cu and 2 Cr. Through its 6 F, Cu shares edges with 2 Ba, and corners with 4 Ba, 2 Ca and 4 Cr. Through its 6 F, Cr shares a face with 1 Ba, edges with 3 Ba and 1 Ca, and corners with 1 Ba, 1 Ca and 2 Cu.", "The formation energy is relative to bcc Ba, fcc Ca, fcc Cu, Cr's fitted energy and F₂'s fitted energy.", "The relaxed crystal is itself among the listed phases, one from the Materials Project, and the Materials Project or the COD lists a sample in its space group.", "The magnetic order is undecided, since the lowest states are too close to rank with confidence.", "Occupations of the d shells' natural orbitals, out of 1 for each spin, with U = 1 eV on Cr: Cr, majority 0.98, 0.97 × 2, 0.25, 0.24 and minority 0.21, 0.19, 0.09 × 3.", "The band gap is direct, at the zone-boundary point k = (1, 0, 0). Both edges of the gap belong to the majority spin. The conduction bands are as low at the zone-boundary point k = (0.5, 0.5, 0), to within 0.01 eV. Here k is in the reciprocal axes of the conventional cell.", "The crystal has moments on Cu, which has no U, and in our tests on such compounds the gap in r²SCAN+U was typically a third of HSE06's."]}, "run_times": {"relaxation_and_ground_state": ["The learned potential PET-OMat, first guess at the structure, which DFT may not use (40 atoms): 9 s on 4 vCPUs (AMD EPYC).", "r²SCAN+U single point, 27 runs: from 10 s (40 atoms, 24 k-points, light settings) to 89 s (80 atoms, 20 k-points, spin-polarised, light settings) on 16 vCPUs (AMD EPYC), summing to 18 min.", "r²SCAN+U relaxation, 4 runs (40 atoms, spin-polarised): from 24 s (12 k-points, 5 steps) to 47 s (24 k-points, 6 steps) on 16 vCPUs (AMD EPYC), summing to 2.2 min.", "r²SCAN+U single point with band energies, 2 runs (40 atoms, 80 k-points, spin-polarised): 76 s (bands at 53 k-points) and 82 s (bands at 39 k-points) on 16 vCPUs (AMD EPYC).", "Together these used 6.1 vCPU-hours."]}}